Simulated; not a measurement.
{"conductor": "CuAl2 (θ phase)", "space_group": "I4/mcm (140)", "shape": "a free-standing (110) film with both faces ending in Al that, as cut, lies 1.35 Å above the next layer, of Al", "atoms_in_the_bare_cut's_repeat": "Al30Cu14", "cover_on_the_upper_face": "O", "nominal_thickness_nm_at_r²SCAN's_lattice": 3.11, "series": ["The (110) films of CuAl2 (θ phase) with both faces ending in Al that, as cut, lies 1.35 Å above the next layer, of Al, with O on the upper face", "Covers on the 3.11 nm (110) film of CuAl2 (θ phase) with both faces ending in Al that, as cut, lies 1.35 Å above the next layer, of Al"], "about": "The ballistic conductance counts the channels that are open along the current, with the atoms at rest. It's the most that this perfect periodic structure could pass, with ideal contacts, and isn't a resistivity: a real line conducts far less once it's longer than a mean free path, and roughness can scatter its surface's states most.", "method": "Plane-wave PAW DFT in VASP, in r²SCAN, PBEsol and RPBE, at 450 eV, with the datasets O, Al and Cu, about 13 Å of vacuum and no dipole correction. The structure is r²SCAN's, and in PBEsol and RPBE it's scaled evenly to that method's own bulk volume, without being relaxed again. The self-consistent run, which gives the work function, has a Gaussian smearing of 0.06 eV, and k-points that span 60 Å or more. In its fixed potential we took the bands and their slopes at 120 k-points in r²SCAN. Our own script then continued each level linearly across its cell of that mesh, found the chemical potential at 300 K, and averaged the number of open channels over the electrons' energies. The bulk's values are calculated likewise, along the same direction. The nominal thickness is that of a layer that holds the conductor's atoms at the bulk's mean volume for an atom. The adsorption energy is over the bare film and half of a molecule of O2, at 0 K and with no zero-point energy, so a negative one binds. 1 fΩ m² is 10⁻¹⁵ Ω m², and one quantum is 77.5 µS.", "structure_found_by": "It's a flat cut through the crystal. It keeps r²SCAN's bulk lattice along its plane, in the shortest repeat. PBEsol relaxed all its atoms, both as cut and from a shaken start with no symmetry. The shaken one ended no lower, to within 12 meV, so r²SCAN then relaxed the other. Longer repeats and other packings weren't searched, so it needn't be the lowest form, and a real film might reconstruct or break up. One O atom in each repeat was then set on the upper face at 6 places in turn, and the whole film was shaken and relaxed in PBEsol. Those ended up to 0.29 eV apart, and r²SCAN relaxed the lowest, in any symmetry that it nearly had and that cost it no energy. It did the same for the next that was over 0.02 eV higher, and this is the lower of the two. Other coverages, other orders and starts beneath the face weren't tried. The cover has one atom in each repeat of the bare film, or 4.9 per nm². It's perfectly ordered, so it changes the bands but scatters nothing. Its atoms lie 4.8 Å apart, in rows that are 4.2 Å apart and run at 0° to [001] and 61° to [1-1-1]. r²SCAN's relaxation has 0.1 eV of smearing, and k-points that span 40 Å or more. With those it also tried a start with parallel moments and one with mixed signs. No moment of 0.1 μB stayed that lowers the cell by 3 meV, so the final runs start with no spin.", "tests": "Our sums gave free electrons' exact conductance within 1% in one, two and three dimensions, but they can miscount at a node or a small gap, usually upwards, unless the mesh there is very fine. Several metals' bulk conductances are within about 1% of those that a second code, our DFT code, gave by another method, and CoSi's and CuAl2's within 3%. A finer mesh moved most tested bulks' by at most about 1%. In seven films, of Cu, Ru, Mo, NiAl, MoP, CoSi and NbAs, a cutoff of 600 eV, 5 Å more vacuum, denser k-points or a finer mesh for the bands moved r²SCAN's conductance by at most 1.1%, its excess energy by 0.4% and its work function by 0.03 eV (0.7%). ", "lab_check": "The conductance hasn't been checked against measurements. The work functions missed our check, on 24 clean faces of ten elements, in films of 1.5 nm or more, against Derry, Kern and Worth's recommended values (as arXiv:1902.07811 quotes them). On average r²SCAN's were 0.28 eV (5.9%) off, PBEsol's 0.20 eV (4.2%) and RPBE's 0.41 eV (8.7%), mostly too low, where our mark was 5%. Their changes between faces were 38 to 43% off, against a mark of 35%, though about 89% had the right sign.", "results": {"r²SCAN": {"ballistic_conductance_along": {"[001]": {"in_quanta_of_2e2_over_h_per_nm_of_width": 25.6, "per_area_of_the_cross_section_per_fOhm_m2": 0.638, "the_bulk's_per_fOhm_m2": 1.11, "over_the_bulk's": 0.572, "over_the_bare_film's": 0.725, "quanta_with_the_chemical_potential_shifted_by_eV": {"-0.2": 26.2, "-0.1": 27.2, "+0.1": 25.7, "+0.2": 27.0}, "conductivity_over_the_bulk's_if_all_states_had_one_lifetime": 0.419}, "[1-1-1]": {"in_quanta_of_2e2_over_h_per_nm_of_width": 23.9, "per_area_of_the_cross_section_per_fOhm_m2": 0.596, "the_bulk's_per_fOhm_m2": 0.955, "over_the_bulk's": 0.624, "over_the_bare_film's": 0.756, "quanta_with_the_chemical_potential_shifted_by_eV": {"-0.2": 23.6, "-0.1": 24.7, "+0.1": 24.3, "+0.2": 25.1}, "conductivity_over_the_bulk's_if_all_states_had_one_lifetime": 0.446}}, "density_of_states_at_the_chemical_potential_per_eV_and_atom_of_the_conductor": 0.318, "the_bulk's_density_of_states": 0.309, "mean_of_the_two_faces'_work_functions_eV": 4.43, "adsorption_energy_eV_per_atom": -4.38}, "PBEsol": {"lengths_scaled_by": 1.0025, "ballistic_conductance_along": {"[001]": {"in_quanta_of_2e2_over_h_per_nm_of_width": 27.6, "per_area_of_the_cross_section_per_fOhm_m2": 0.685, "the_bulk's_per_fOhm_m2": 1.14, "over_the_bulk's": 0.599, "over_the_bare_film's": 0.757, "quanta_with_the_chemical_potential_shifted_by_eV": {"-0.2": 27.3, "-0.1": 28.8, "+0.1": 26.7, "+0.2": 26.7}, "conductivity_over_the_bulk's_if_all_states_had_one_lifetime": 0.432}, "[1-1-1]": {"in_quanta_of_2e2_over_h_per_nm_of_width": 25.4, "per_area_of_the_cross_section_per_fOhm_m2": 0.631, "the_bulk's_per_fOhm_m2": 0.983, "over_the_bulk's": 0.642, "over_the_bare_film's": 0.771, "quanta_with_the_chemical_potential_shifted_by_eV": {"-0.2": 25.1, "-0.1": 26.1, "+0.1": 24.9, "+0.2": 25.0}, "conductivity_over_the_bulk's_if_all_states_had_one_lifetime": 0.463}}, "density_of_states_at_the_chemical_potential_per_eV_and_atom_of_the_conductor": 0.35, "the_bulk's_density_of_states": 0.327, "mean_of_the_two_faces'_work_functions_eV": 4.37, "adsorption_energy_eV_per_atom": -4.13}, "RPBE": {"lengths_scaled_by": 1.0202, "ballistic_conductance_along": {"[001]": {"in_quanta_of_2e2_over_h_per_nm_of_width": 27.6, "per_area_of_the_cross_section_per_fOhm_m2": 0.674, "the_bulk's_per_fOhm_m2": 1.13, "over_the_bulk's": 0.597, "over_the_bare_film's": 0.762, "quanta_with_the_chemical_potential_shifted_by_eV": {"-0.2": 27.6, "-0.1": 28.8, "+0.1": 26.6, "+0.2": 26.0}, "conductivity_over_the_bulk's_if_all_states_had_one_lifetime": 0.426}, "[1-1-1]": {"in_quanta_of_2e2_over_h_per_nm_of_width": 26.1, "per_area_of_the_cross_section_per_fOhm_m2": 0.637, "the_bulk's_per_fOhm_m2": 0.971, "over_the_bulk's": 0.656, "over_the_bare_film's": 0.795, "quanta_with_the_chemical_potential_shifted_by_eV": {"-0.2": 25.4, "-0.1": 26.5, "+0.1": 24.9, "+0.2": 24.2}, "conductivity_over_the_bulk's_if_all_states_had_one_lifetime": 0.469}}, "density_of_states_at_the_chemical_potential_per_eV_and_atom_of_the_conductor": 0.365, "the_bulk's_density_of_states": 0.335, "mean_of_the_two_faces'_work_functions_eV": 4.24, "adsorption_energy_eV_per_atom": -3.8}}, "agreement_on_the_conductance_per_area": {"[001]": {"range_across_methods_as_percent_of_their_mean": 7, "it_is": "below the bulk's in every method"}, "[1-1-1]": {"range_across_methods_as_percent_of_their_mean": 7, "it_is": "below the bulk's in every method"}}, "inside_the_film": {"about": "In r²SCAN. The shares of the conductance along [001] weigh each state by its projections on the atoms' spheres, which favour d orbitals.", "layers": 29, "spacings_of_the_top_layers_in_the_bulk_and_here_A": [[1.349, 1.544], [0.77, 0.754], [0.77, 0.89]], "the_cover": {"atoms_per_nm2": 4.9, "height_over_the_conductor's_highest_atom_A": -0.03, "bonds_within_1.25_times_its_shortest_A": {"Al": [1.79, 1.79, 1.89]}, "percent_of_the_conductance": 0.7}, "percent_of_the_conductance_by_layer_from_the_top": [["Al2", 2.0], ["Al", 0.9], ["Cu2", 6.9], ["Al", 1.6], ["Al2", 3.1], ["Al", 1.6], ["Cu2", 7.6], ["Al", 1.5], ["Al2", 3.1], ["Al", 1.5], ["Cu2", 7.7], ["Al", 1.7], ["Al2", 3.3], ["Al", 1.7], ["Cu2", 7.9], ["Al", 1.6], ["Al2", 3.3], ["Al", 1.7], ["Cu2", 8.3], ["Al", 1.6], ["Al2", 3.1], ["Al", 1.6], ["Cu2", 7.7], ["Al", 1.6], ["Al2", 3.1], ["Al", 1.4], ["Cu2", 7.5], ["Al", 1.3], ["Al2", 3.2]], "surface_states": {"about": "States with over three quarters of their weight within 5 Å of the outermost atoms. We haven't tested which of them are topological.", "percent_of_the_conductance": 1, "percent_of_the_atoms_that_lie_there": 38}}, "structure_in_r²SCAN": {"repeat_A": [[4.7938, 0.0, 0.0], [2.3969, 4.2391, 0.0]], "currents'_directions": {"[001]": [1.0, 0.0, 0.0], "[1-1-1]": [0.492, -0.87, 0.0]}, "atoms_A": [["Al", 2.394, 3.48, 7.507], ["Al", 2.394, 0.751, 7.507], ["Al", 4.791, 2.116, 8.752], ["Cu", 5.989, 4.236, 9.648], ["Cu", 3.592, 4.235, 9.648], ["Al", 2.394, 2.116, 10.349], ["Al", 4.789, 3.461, 11.752], ["Al", -0.005, 0.77, 11.752], ["Al", 2.391, 2.116, 13.077], ["Cu", 3.589, 4.235, 13.862], ["Cu", 5.986, 4.236, 13.862], ["Al", 4.789, 2.116, 14.627], ["Al", 2.388, 3.463, 15.984], ["Al", 2.388, 0.769, 15.984], ["Al", 4.788, 2.116, 17.326], ["Cu", 5.985, 4.238, 18.103], ["Cu", 3.588, 4.233, 18.103], ["Al", 2.387, 2.116, 18.866], ["Al", 4.787, 3.465, 20.227], ["Al", -0.006, 0.767, 20.227], ["Al", 2.393, 2.116, 21.573], ["Cu", 3.591, 4.237, 22.351], ["Cu", 5.988, 4.234, 22.351], ["Al", 4.79, 2.116, 23.125], ["Al", 2.388, 3.466, 24.475], ["Al", 2.388, 0.765, 24.475], ["Al", 4.791, 2.116, 25.824], ["Cu", 5.988, 4.243, 26.595], ["Cu", 3.591, 4.228, 26.595], ["Al", 2.388, 2.116, 27.374], ["Al", 4.803, 3.466, 28.717], ["Al", 0.01, 0.766, 28.717], ["Al", 2.427, 2.116, 30.065], ["Cu", 3.622, 4.246, 30.841], ["Cu", 6.019, 4.225, 30.841], ["Al", 4.824, 2.116, 31.569], ["Al", 2.439, 3.477, 32.981], ["Al", 2.439, 0.755, 32.981], ["Al", 4.842, 2.116, 34.236], ["Cu", 6.065, 4.339, 35.126], ["Cu", 3.668, 4.132, 35.126], ["Al", 2.276, 2.116, 35.88], ["Al", 5.152, 3.723, 37.424], ["Al", 0.359, 0.509, 37.424], ["O", 1.154, 2.116, 37.397]]}, "run_times": ["r²SCAN relaxation of a bulk crystal, in VASP, 4 runs (1 to 6 atoms): 12 to 274 s each on 16 vCPUs (AMD EPYC).", "r²SCAN bands of a bulk crystal, in VASP (6 atoms): 454 s on 32 vCPUs (AMD EPYC).", "PBEsol relaxation of a bulk crystal, in VASP, 4 runs (1 to 6 atoms): 6 to 126 s each on 16 vCPUs (AMD EPYC).", "PBEsol bands of a bulk crystal, in VASP (6 atoms): 163 s on 32 vCPUs (AMD EPYC).", "RPBE relaxation of a bulk crystal, in VASP, 4 runs (1 to 6 atoms): 6 to 134 s each on 16 vCPUs (AMD EPYC).", "RPBE bands of a bulk crystal, in VASP (6 atoms): 176 s on 32 vCPUs (Intel Xeon).", "PBEsol relaxation of a film, in VASP, 10 runs (44 to 45 atoms): 625 to 8,746 s each on 32 vCPUs (AMD EPYC, Intel Xeon).", "r²SCAN relaxation of a film, in VASP, 3 runs (44 to 45 atoms): 2,324 to 10,446 s each on 32 vCPUs (AMD EPYC, Intel Xeon).", "r²SCAN single point of a film, in VASP, 7 runs (44 to 45 atoms): 2,520 to 18,175 s each on 32 vCPUs (AMD EPYC, Intel Xeon).", "r²SCAN bands of a film, in VASP, 2 runs (44 to 45 atoms): 9,431 to 15,065 s each on 32 vCPUs (AMD EPYC, Intel Xeon).", "r²SCAN single point of a bulk crystal, in VASP, 2 runs (1 to 6 atoms): 20 to 382 s each on 16 vCPUs (AMD EPYC).", "PBEsol bands of a film, in VASP, 2 runs (44 to 45 atoms): 3,597 to 4,671 s each on 32 vCPUs (AMD EPYC).", "PBEsol single point of a bulk crystal, in VASP, 2 runs (1 to 6 atoms): 5 to 424 s each on 16 vCPUs (AMD EPYC).", "RPBE bands of a film, in VASP, 2 runs (44 to 45 atoms): 4,527 to 4,762 s each on 32 vCPUs (AMD EPYC).", "RPBE single point of a bulk crystal, in VASP, 2 runs (1 to 6 atoms): 37 to 441 s each on 16 vCPUs (AMD EPYC).", "PBEsol relaxation of a film, in VASP, which ended unfinished (45 atoms): 10,523 s on 32 vCPUs (AMD EPYC).", "r²SCAN relaxation of a molecule, in VASP, 2 runs (2 atoms): 24 to 63 s each on 16 vCPUs (AMD EPYC).", "r²SCAN single point of a molecule, in VASP (2 atoms): 34 s on 16 vCPUs (AMD EPYC).", "PBEsol single point of a film, in VASP (44 atoms): 1,086 s on 32 vCPUs (AMD EPYC).", "PBEsol relaxation of a molecule, in VASP, 2 runs (2 atoms): 14 to 30 s each on 16 vCPUs (AMD EPYC).", "PBEsol single point of a molecule, in VASP (2 atoms): 14 s on 16 vCPUs (AMD EPYC).", "RPBE single point of a film, in VASP (44 atoms): 1,443 s on 32 vCPUs (AMD EPYC).", "RPBE relaxation of a molecule, in VASP, 2 runs (2 atoms): 17 to 28 s each on 16 vCPUs (AMD EPYC).", "RPBE single point of a molecule, in VASP (2 atoms): 13 s on 16 vCPUs (AMD EPYC)."]}